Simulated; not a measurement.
{"formula": "LuFe4Cm3O12", "space_group": "Pm", "property": "orbital make-up of the electronic states", "method": {"name": "r²SCAN+U (U = 2.5 eV on Fe), with Löwdin's projections of the states", "program": "our DFT code", "known_error": "In our tests on eleven compounds of Cr to Ni, VASP's U, which acts on other orbitals than our DFT code's, gave the d states 1 to 9 points more of the valence edge, in one made the lowest empty state another band's, and moved the d states' centre up by up to 0.4 eV and the anion's p down by up to 0.6 in the five where those were compared, while another choice of orbitals often changes a share by 10 to 60% of itself."}, "notes": ["Our DFT code projects the states on free atoms' orbitals, made orthogonal by Löwdin's method, and our own script averages over energy, so counts and shares are approximate.", "A shell's centre is the mean energy of the middle 80% of its filled states, over all its element's atoms, and its marks are the means around their 10% and 90% points. Its count includes its share of the bonds, so a formally empty shell has one too.", "What a shell has below the lowest energy that is counted, as in the 2s bands of N, O and F, is left out, so its count can be short.", "Energies are from the valence-band top, and states are counted down to −12 eV. A shell may have gaps between its marks, so its centre is a mean and needn't be a level. Weight in a distant band can pull a mark far out, and the centre too.", "The U lowers the filled states of the shell that it acts on and raises the empty ones, so these figures depend on its size.", "In reality the 5f states of Cm are much changed by spin–orbit coupling and by correlation, which are left out, so their figures are only a rough guide.", "The shares of the highest filled and the lowest empty state are means over any states that are degenerate with them. Those within 0.3 eV can differ, since a flatter band nearby can outweigh that state.", "The rest of the states lies in shells that aren't named, such as most elements' outer s, or in no orbital, as between the atoms. Most metals' empty p shells aren't projected on, so their neighbours' counts and shares take in part of that weight.", "The d shells of Lu and Cm are wide enough to take in part of the neighbours' states, so their weight in the filled states can be too high.", "r²SCAN puts Lu's filled 4f levels too high, so their centre is too shallow.", "These states are calculated without spin–orbit coupling, which would split Lu 4f.", "The remaining notes are on the crystal's structure and ground state.", "Nearly all the compounds of Cm from which the hull is built are copies of like elements' compounds, so a missing competing phase is likelier than usual.", "In our tests on oxides, the gap in r²SCAN with a U missed measured ones by 0.5 eV on average, and was about as often too wide as too narrow.", "With spin–orbit coupling a gap in r²SCAN+U is usually too narrow, so it needn't be nearer the real one than the gap without.", "r²SCAN+U can choose the wrong magnetic order, or give one to a crystal that really has none."], "values": {"filled_shells": {"Lu 5d": {"electrons_per_atom": 1.2, "centre_eV": -3.29, "lower_mark_eV": -5.6, "upper_mark_eV": -1.4}, "Lu 4f": {"electrons_per_atom": 14.0, "centre_eV": -2.67, "lower_mark_eV": -3.0, "upper_mark_eV": -2.2}, "Fe 3d": {"electrons_per_atom": 5.7, "centre_eV": -5.65, "lower_mark_eV": -6.7, "upper_mark_eV": -1.7}, "Cm 6d": {"electrons_per_atom": 1.2, "centre_eV": -3.33, "lower_mark_eV": -5.6, "upper_mark_eV": -1.2}, "Cm 5f": {"electrons_per_atom": 7.1, "centre_eV": -0.82, "lower_mark_eV": -2.2, "upper_mark_eV": -0.2}, "O 2p": {"electrons_per_atom": 5.0, "centre_eV": -2.72, "lower_mark_eV": -5.3, "upper_mark_eV": -0.7}}, "shares_within_0.3_eV_of_the_valence_band_top_percent": {"Cm 5f": 50, "O 2p": 41, "Fe 3d": 5, "Cm 6d": 2, "the rest": 2}, "shares_within_0.3_eV_of_the_conduction_band_bottom_percent": {"Fe 3d": 87, "O 2p": 8, "Cm 5f": 2, "Cm 6d": 1, "the rest": 1}, "shares_of_the_highest_filled_state_percent": {"O 2p": 48, "Cm 5f": 42, "Fe 3d": 6, "Cm 6d": 1, "the rest": 2}, "shares_of_the_lowest_empty_state_percent": {"Fe 3d": 85, "O 2p": 6, "Cm 6d": 4, "Cm 5f": 2, "Lu 5d": 1, "the rest": 2}, "other_spins_edge_below_the_valence_band_top_eV": 0.07, "other_spins_edge_above_the_conduction_band_bottom_eV": 0.0, "top_and_bottom_have_opposite_spins": false}, "structure": {"cell": {"a": 5.364, "b": 7.722, "c": 5.619, "beta": 90.13}, "sites": [["Lu", "1a", 0.0025, 0, -0.0044], ["Fe", "2c", 0.0245, 0.2471, 0.4291], ["Fe", "2c", 0.5214, 0.2461, 0.9282], ["Cm", "1a", 0.5378, 0, 0.4882], ["Cm", "1b", 0.038, 0.5, 0.8711], ["Cm", "1b", 0.5062, 0.5, 0.3663], ["O", "1a", 0.1199, 0, 0.382], ["O", "1a", 0.3998, 0, 0.8975], ["O", "1b", 0.6172, 0.5, 0.9528], ["O", "1b", 0.9271, 0.5, 0.4583], ["O", "2c", 0.2244, 0.3001, 0.1307], ["O", "2c", 0.328, 0.2981, 0.6261], ["O", "2c", 0.7287, 0.1943, 0.2203], ["O", "2c", 0.831, 0.1893, 0.7351]], "relaxed_in": "r²SCAN+U (U = 2.5 eV on Fe)", "starting_structure": "a guess, made by putting other elements into another crystal's structure, with its cell estimated from like compounds, by learned potentials and a fit to DFT's volumes"}, "ground_state": {"method": "r²SCAN+U", "program": "our DFT code", "energy_above_hull_meV_per_atom": 9, "magnetic_order": "ferrimagnetic"}, "run_times": {"this_property": ["Our DFT code, r²SCAN+U single point with density of states (20 atoms, 100 k-points, 770-point k-mesh for the density of states, spin-polarised): 13 min on 16 vCPUs (Intel Xeon)."]}}